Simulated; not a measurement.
{"formula": "CuGa3As2Se2", "space_group": "P-4m2", "property": "point defect", "of": {"defect": "N on Se's site"}, "method": {"name": "HSE06 supercell at one k-point, with the atoms held where r²SCAN left them after a search in PBEsol, and corrected for its size", "program": "VASP 6.6.1, with our DFT code for the band gap and the permittivities, our DFT code for the step to the valence-band top, and pydefect 0.10.1 for the correction", "known_error": "Only two deep acceptors' levels were checked, which were 0.06 and 0.13 eV deeper than measured. Any check of this hybrid's levels against measurement, here or in the notes, used r²SCAN's step from the supercell's highest filled level to the valence-band top. None was repeated with the hybrid's own step, which is used here. That step is calculated in our DFT code, and is taken to be the same in VASP."}, "notes": ["Only the nearest neighbours are listed, so longer bonds may be left out.", "The remaining notes are on the crystal's structure and ground state.", "r²SCAN puts Cu's and Ag's filled d levels too high, so such a compound's gap is typically 0.6 to 1.1 eV too narrow, and can close."], "caution": "Some of these results are doubtful; see the notes after them.", "values": {"host_band_gap_eV": 0.97, "stable_charges": [0, -1], "transition_levels": [{"charges": "0/-1", "above_valence_band_eV": null, "below_conduction_band_eV": null}]}, "structure": {"cell": {"a": 3.976, "c": 11.282}, "sites": [["Cu", "1a", 0, 0, 0], ["Ga", "1d", 0, 0, 0.5], ["Ga", "2f", 0.5, 0.5, 0.2484], ["As", "2g", 0, 0.5, 0.3737], ["Se", "2g", 0, 0.5, 0.8801]], "relaxed_in": "r²SCAN", "starting_structure": "a calculated one, made by putting other elements into a structure from the Materials Project or the Crystallography Open Database and relaxing it with the learned potential PET-OMat"}, "ground_state": {"method": "r²SCAN", "program": "our DFT code", "energy_above_hull_meV_per_atom": 9, "magnetic_order": "none"}, "notes_on_the_results": {"notes": ["Charges from +1 to −1 were calculated, in a supercell of 64 atoms whose images lie 11.2 Å apart. There, at one mean-value k-point, away from Γ, VASP relaxed six defect structures with PBEsol, and then, with r²SCAN, the best at each charge that the defect held. A relaxation stops, often at its first step in the second functional, once it is predicted to gain under 4 meV more in the first or 8 meV in the second, and that gain is counted. One that runs out of steps may have up to 50 meV left. The size correction (after Kumagai and Oba) uses a static permittivity of 11.5 to 12.3 by axis, from our DFT code's perturbation theory with r²SCAN. That functional gives this crystal a direct gap of only 0.30 eV, so the permittivity is a rough one, from a coarse k-mesh that avoids the points of high symmetry.", "VASP then ran HSE06 on two of the defect's structures and on the perfect cell, with the atoms held. Those are the states that were stable in r²SCAN or might become so, and the hybrid hasn't tested any other charge. The valence-band top is the perfect cell's highest level, moved by HSE06's own step from its k-point to the true top, and the gap of 1.0 eV is HSE06's by our DFT code. The step from the perfect cell's highest filled level to the valence-band top is 0.17 eV, by two HSE06 runs in our DFT code on r²SCAN's structures: the perfect supercell at its one k-point, and the crystal's own cell on a k-mesh. Having only one k-point shifts that level, usually downwards through the exact exchange, and counting the step from it cancels that error.", "A carrier is widely spread in the hybrid. In so small a cell its exchange with itself and the size correction then make its level too deep, so that isn't settled. In our tests such acceptors came out 0.15 to 0.35 eV deeper than measured.", "As the Fermi level rises through the gap, the defect's charge goes from 0 to −1. (0/−1) isn't settled, and came out 0.31 eV above the valence-band top and 0.66 eV below the conduction-band bottom. No positive state was found to be stable in the gap.", "Counting from the valence-band top, the study from r²SCAN's energies, in the same gap, has (0/−1) at 0.14 eV.", "At a charge of −1, it has 2 Ga at 1.94 Å and 2 Cu at 1.96 Å, where Se had 2 Cu at 2.40 Å and 2 Ga at 2.46 Å. At a charge of 0, with one unpaired electron and 64% of the atoms' spin on two Cu and one N, it has 2 Ga at 1.95 Å and 2 Cu at 1.96 Å, where Se had 2 Cu at 2.40 Å and 2 Ga at 2.46 Å, and lies 0.3 Å off the site.", "At a charge of −1, HSE06 leaves a force of 0.7 eV/Å, net of any in the perfect cell, on an atom, so that state might gain up to some tenths of an eV by relaxing. At a charge of 0 a carrier has a wide orbital, which in so small a cell gains up to 0.09 eV too much by exchange with itself, so it may be bound that much less."]}, "run_times": {"this_property": ["Our DFT code, r²SCAN single point (8 atoms, 50 k-points): 9 s on 4 vCPUs (AMD EPYC).", "Our DFT code, HSE06 single point with band energies, 2 runs (8 atoms, 147 k-points): 71 s (bands at 2 k-points) and 2.4 min (bands at 5 k-points) on 16 vCPUs (AMD EPYC).", "Our DFT code, HSE06 single point (8 atoms, 147 k-points): 47 s on 16 vCPUs (AMD EPYC).", "Our DFT code, r²SCAN single point with band energies (8 atoms, 150 k-points, bands at 4 k-points): 14 s on 4 vCPUs (AMD EPYC).", "Our DFT code, r²SCAN DFPT permittivity and Born charges with their ground state (8 atoms, 50 k-points): 4.5 min on 4 vCPUs (AMD EPYC).", "Our DFT code, r²SCAN DFPT Γ-point phonons with their ground state (8 atoms, 50 k-points): 24 min on 4 vCPUs (AMD EPYC).", "pydefect, finite-size charge corrections, 6 runs: 2 s each on 4 vCPUs, summing to 12 s.", "Our DFT code, HSE06 single point of the perfect supercell for the step to the valence-band top (64 atoms, 1 k-point): 68 s on 16 vCPUs (Intel Xeon).", "Our DFT code, HSE06 single point with band edges for the step to the valence-band top (8 atoms, 147 k-points): 34 s on 16 vCPUs (Intel Xeon).", "Its runs, timed or not, include those on the perfect crystal, and the semilocal search for the defect's structures."]}}